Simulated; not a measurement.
{"formula": "LaS2", "space_group": "Pnma", "property": "elastic stiffness", "method": {"name": "r²SCAN, from the stresses under strains of about 1% with the atoms relaxed, at 0 K", "program": "dft", "known_error": "In our tests of r²SCAN on semiconductors and insulators without moments, the bulk modulus was typically 6% from the measured one (167 crystals), and the shear modulus 4%, mostly too high (57)."}, "notes": ["The constants are the independent ones, in Voigt's notation, with x along a and y in the plane of a and b.", "The first three moduli are a polycrystal's, as Hill's means of Reuss's and Voigt's bounds, and they give the sound speeds and the Debye temperature. The hydrostatic bulk modulus is a single crystal's, in the limit of zero pressure. The minimum conductivity is Cahill's estimate of what vibrations alone would carry in the same solid fully disordered, at high temperature, and isn't the crystal's.", "An elastically stable crystal can still have unstable vibrations."], "structure": {"cell": {"a": 8.185, "b": 16.42, "c": 4.165}, "sites": [["La", "8d", 0.1301, 0.1116, 0.2161], ["S", "4c", 0.0995, 0.25, 0.6591], ["S", "4c", 0.3939, 0.25, 0.1432], ["S", "8d", 0.1255, 0.5672, 0.2378]], "relaxed_in": "r²SCAN", "starting_structure": "a calculated one from the Materials Project"}, "values": {"bulk_modulus_GPa": 71.2, "shear_modulus_GPa": 40.7, "young_modulus_GPa": 103, "poisson_ratio": 0.26, "elastically_stable": true, "elastic_constants_GPa": {"C11": 131, "C12": 41.4, "C13": 37.5, "C22": 145, "C23": 47.1, "C33": 116, "C44": 33.9, "C55": 48.1, "C66": 35.1}, "density_g_per_cm3": 4.82, "hydrostatic_bulk_modulus_GPa": 70.9, "bulk_modulus_bounds_GPa": [70.9, 71.6], "shear_modulus_bounds_GPa": [40.2, 41.2], "universal_anisotropy_index": 0.13, "bulk_over_shear_modulus": 1.75, "young_moduli_along_x_y_z_GPa": [114, 120, 95.9], "linear_compressibilities_along_x_y_z_per_TPa": [4.86, 3.71, 5.54], "longitudinal_sound_speed_km_per_s": 5.1, "transverse_sound_speed_km_per_s": 2.91, "mean_sound_speed_km_per_s": 3.23, "debye_temperature_K": 337, "minimum_lattice_thermal_conductivity_W_per_m_K": 0.74}, "measured": ["Measured on LaS2 (cubic): density 4.83 g/cm³.", "Measured on LaS2 (tetragonal): density 4.9 g/cm³.", "Measured on LaS2 (cubic): density 4.9 g/cm³ (theoretical density)."], "ground_state": {"method": "r²SCAN", "program": "dft", "energy_above_hull_meV_per_atom": 0, "magnetic_order": "none"}, "notes_on_the_results": {"notes": ["The remaining notes are on the crystal's structure and ground state.", "The crystal's relaxation began in space group Pna2_1 with 24 atoms in the primitive cell, and ended within 0.03 Å of the higher symmetry of space group Pnma.", "At its size, the gap in r²SCAN is typically 20 to 40% too narrow, by our tests, and can be under half the real one."]}, "run_times": {"this_property": ["r²SCAN relaxation in a fixed cell for the elastic constants, 7 runs (24 atoms, 96 k-points): from 19 s (1 step) to 1.9 min (5 steps) on 16 vCPUs (AMD EPYC), summing to 7.6 min."]}}